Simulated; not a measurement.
{"formula": "CaNi4Si4", "space_group": "I4/m", "property": "electric field gradients and quadrupole couplings", "method": {"name": "r²SCAN", "program": "our DFT code", "known_error": "In our tests on 74 crystals, 83 quadrupole couplings of various elements lay typically 10% from the measured ones, and within 25% four times in five, though small ones can be far off."}, "notes": ["The gradients are for atoms at rest. Vzz is the tensor's principal value of largest size. A coupling is the size of eQVzz/h, for the isotope's tabulated quadrupole moment Q (Stone, IAEA, INDC(NDS)-0833, 2021).", "The gradient at Ni is less sure than the known error says. In our repeats of gradients over 0.3 × 10²¹ V/m² that passed our other checks, our DFT code's and VASP's sizes differed by over a quarter at 17 of 48 sites of Ni and 12 of 44 of Ir, against 4% of all others."], "caution": "Some of these results are doubtful; see the notes after them.", "structure": {"cell": {"a": 7.813, "c": 4.274}, "sites": [["Ca", "2a", 0, 0, 0], ["Ni", "8h", 0.1884, 0.3271, 0], ["Si", "8h", 0.1151, 0.6131, 0]], "relaxed_in": "r²SCAN", "starting_structure": "a calculated one from the Alexandria database"}, "values": {"sites": {"Ca": {"Vzz_1e21_V_per_m2": 3.54, "asymmetry": 0.0, "Vzz_axis": "along c", "isotope": "43Ca", "quadrupole_coupling_size_MHz": 3.49, "highest_NQR_line_MHz": 0.748}, "Ni": {"Vzz_1e21_V_per_m2": 1.32, "asymmetry": 0.56, "isotope": "61Ni", "quadrupole_coupling_size_MHz": 5.15, "highest_NQR_line_MHz": 2.71}, "Si": {"Vzz_1e21_V_per_m2": -1.89, "asymmetry": 0.96}}}, "ground_state": {"method": "r²SCAN", "program": "our DFT code", "energy_above_hull_meV_per_atom": 44, "magnetic_order": "none"}, "notes_on_the_results": {"notes": ["At Ni and Si, a coarser mesh of k-points may change the gradient by up to a quarter, or by 0.04 × 10²¹ V/m² where it is small.", "Where the asymmetry is near 1, Vzz's sign and axis say little."]}, "run_times": {"this_property": ["Our DFT code, r²SCAN single point with electric field gradients, 2 runs (9 atoms): 12 s (1,440 k-points) and 17 s (3,072 k-points) on 16 vCPUs (AMD EPYC)."]}}